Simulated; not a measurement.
{"formula": "Fe3Co2Ir3", "space_group": "Pmmm", "property": "Mössbauer parameters", "of": {"nucleus": "193Ir"}, "method": {"name": "r²SCAN", "program": "dft", "known_error": "These runs use the DFT code's usual PAW data, as the ground state did."}, "notes": ["The hyperfine field rests on the calculated magnetic order, leaves out its orbital and dipolar parts, which can be as large, and isn't given as a value. It has hardly been tested at this nucleus, and may be several times off.", "Spin–orbit coupling is left out, which can move the gradients at and beside Ir. In our tests it moved some heavy elements' by next to nothing, and Bi's in Bi₂Se₃ by over half.", "The gradients are those of the magnetic state, whose order, uneven filling of the orbitals or slight distortion can give a site a gradient or an asymmetry that the structure's symmetry forbids.", "Where the asymmetry is near 1, the signs and Vzz's axis say little.", "The remaining notes are on the crystal's structure and ground state.", "r²SCAN puts the magnetic metals Cr, Fe and Co too low in energy beside many of their compounds, so one that has been made can seem unstable, most of all where that element is among its competing phases.", "The magnetic orders were compared without spin–orbit coupling, which is strong on Ir, and can change which is lowest.", "r²SCAN can give a metal moments that are too large, or that the real one lacks, and can choose the wrong order."], "caution": "The crystal's structure or ground state is in some doubt; see the notes after the results.", "structure": {"cell": {"a": 4.074, "b": 4.148, "c": 6.178}, "sites": [["Fe", "1a", 0, 0, 0], ["Fe", "1c", 0, 0, 0.5], ["Fe", "1f", 0.5, 0.5, 0], ["Co", "2r", 0, 0.5, 0.2361], ["Ir", "1h", 0.5, 0.5, 0.5], ["Ir", "2s", 0.5, 0, 0.2341]], "relaxed_in": "r²SCAN", "starting_structure": "a calculated one from the Alexandria database"}, "values": {"sites": {"Ir1": {"isomer_shift_mm_per_s": 0.26, "quadrupole_splitting_mm_per_s": -1.33, "Vzz_1e21_V_per_m2": -8.54, "asymmetry": 0.25, "Vzz_axis": "along b", "contact_hyperfine_field_T": null}, "Ir2": {"isomer_shift_mm_per_s": 0.62, "quadrupole_splitting_mm_per_s": 0.89, "Vzz_1e21_V_per_m2": 5.06, "asymmetry": 0.97, "Vzz_axis": "along c", "contact_hyperfine_field_T": null}}, "mean_isomer_shift_mm_per_s": 0.5}, "ground_state": {"method": "r²SCAN", "program": "dft", "energy_above_hull_meV_per_atom": 120, "magnetic_order": "ferromagnetic"}, "notes_on_the_results": {"notes": ["The parameters are for atoms at rest. Velocities are for the γ ray of 73 keV. The splitting has the sign of eQVzz, for the ground level's tabulated quadrupole moment Q of +751 mb (Stone, IAEA, INDC(NDS)-0833, 2021). A site's number counts its element's sites in the structure's order.", "At Ir1 the calculation gives a contact hyperfine field of −43.9 T, counted as positive along the crystal's net spin moment.", "At Ir2 the calculation gives a contact hyperfine field of −96.8 T, counted as positive along the crystal's net spin moment.", "By Löwdin's projections in the DFT code, Ir1's d orbitals hold 8.04 electrons, and dxy + dx²−y² − (dxz + dyz)/2 − dz² is +0.09, with z along the axis of Vzz; Ir2's d orbitals hold 8.09 electrons, and dxy + dx²−y² − (dxz + dyz)/2 − dz² is +0.07, with z along the axis of Vzz. These counts move charge from anions to cations, so they compare only between sites with like neighbours, and to about 0.03 electron. A positive imbalance makes Vzz more positive, but uneven p orbitals, which aren't counted, often outweigh it.", "The isomer shift is against Ir metal, from the density at the nucleus by a straight line that is fitted to the measured shifts of 7 sites. So few sites make the known error itself unsure, and five of them are complex ions, which we calculated in salts of our own choice.", "The remaining notes are on the crystal's structure and ground state.", "The crystal's relaxation moved far from the starting structure."]}, "run_times": {"this_property": ["r²SCAN single point with electric field gradients (8 atoms, 3,780 k-points, spin-polarised): 62 s on 16 vCPUs (Intel Xeon).", "r²SCAN single point with electric field gradients on a coarser k-mesh as a check (8 atoms, 1,694 k-points, spin-polarised): 29 s on 16 vCPUs (Intel Xeon).", "r²SCAN single point (8 atoms, 880 k-points, spin-polarised): 40 s on 16 vCPUs (AMD EPYC).", "Together these used 35 vCPU-minutes."]}}